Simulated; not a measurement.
{"formula": "Sc4N2S3", "space_group": "C2/m", "property": "refractive index and optical absorption", "method": {"name": "r²SCAN by independent particles, moved to HSE06's gap, without excitons, local fields, phonons or spin–orbit coupling", "program": "dft", "known_error": "In our tests on 54 crystals with direct gaps over 1.2 eV, it missed the refractive index measured below the gap by 3% on average, while Abbe numbers were about a quarter too high, and absorption near the edge was often only half the measured."}, "notes": ["The onsets share the error of HSE06's gap. In our tests on 150 semiconductors to which it gave 1 to 4 eV, HSE06 missed the measured gap by 0.3 eV on average, and was up to about 1 eV too narrow in ionic ones.", "Coordinates of k are in the reciprocal axes of the conventional cell.", "The remaining notes are on the crystal's structure and ground state.", "The gap in r²SCAN is typically 20 to 30% too narrow, by our tests."], "structure": {"cell": {"a": 12.094, "b": 3.582, "c": 9.165, "beta": 127.75}, "sites": [["Sc", "4i", 0.2345, 0, 0.3511], ["Sc", "4i", 0.4386, 0, 0.1515], ["N", "4i", 0.3597, 0, 0.6346], ["S", "2a", 0, 0, 0], ["S", "4i", 0.1741, 0, 0.7803]], "relaxed_in": "r²SCAN", "starting_structure": "a calculated one from the Materials Project"}, "values": {"refractive_index_at_long_wavelengths": 2.56, "electronic_permittivity": 6.53, "refractive_index_at_589_nm": 2.73, "refractive_index_at_589_nm_by_polarisation": {"at 23° from c": 2.69, "at 15° from a": 2.74, "along b": 2.76}, "birefringence_at_long_wavelengths": 0.051, "birefringence_at_589_nm": 0.071, "abbe_number": null, "onset_of_direct_absorption_at_1_per_μm_eV": 3.04, "onset_above_band_gap_eV": 0.61, "onset_of_direct_absorption_at_10_per_μm_eV": 3.46, "direct_absorption_at_589_nm_per_μm": 0, "efficiency_of_an_ideal_solar_cell_0.5_μm_thick_by_direct_absorption_percent": 6.1}, "ground_state": {"method": "r²SCAN", "program": "dft", "energy_above_hull_meV_per_atom": 43, "magnetic_order": "none"}, "notes_on_the_results": {"notes": ["Every transition is moved up by 0.70 eV, which makes the least direct gap 2.45 eV, as in HSE06. The band gap in HSE06 is 2.42 eV, and without phonons nothing is absorbed between the two.", "The transition across r²SCAN's least direct gap, at the zone-boundary point k = (1, 0, −0.5), is weak: its Kane energy 2|p|²/m is 0.07 eV, as a mean over polarisations. The first transition at that point whose mean Kane energy is 1 eV or more lies 1.53 eV higher.", "Direct absorption that is under 1 per μm, but can still matter in a thick piece, begins at the least direct gap of 2.45 eV.", "Some polarisation reaches 1 per μm at 2.82 eV, and at 3.51 eV all of them do, a spread of 0.70 eV. The first polarisation lies at 11° from a and the last at 55° from c, 62° apart.", "Up to 9 eV, the mean ε₂, smoothed, has a peak of 10 at 4.8 eV.", "The mean index rises by 0.1602 from 656 to 486 nm, for an Abbe number of 10.8, which doesn't count, since the crystal absorbs at or near those wavelengths.", "Sunlight (AM1.5G) offers 7.2 mA/cm² above the band gap of 2.42 eV, of which a film 500 nm thick on a mirror, with no reflection at its front, absorbs 3.1. With only the radiative loss of a perfect absorber with that gap, a film's efficiency would be 6.1%."]}, "run_times": {"this_property": ["HSE06 single point with band energies (9 atoms, 81 k-points, bands at 5 k-points): 23 s on 16 vCPUs (AMD EPYC).", "r²SCAN single point with independent-particle optics, 2 runs (9 atoms, 108 k-points): 12 s (1 k-point for the optics, 35 empty bands) and 3.1 min (52 empty bands) on 4 vCPUs (AMD EPYC).", "Together these used 19 vCPU-minutes."]}}